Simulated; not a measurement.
{"formula": "CrF5", "space_group": "P2_1", "property": "orbital make-up of the electronic states", "method": {"name": "r²SCAN+U+rVV10 (U = 1 eV on Cr), with Löwdin's projections of the states", "program": "our DFT code", "known_error": "In our tests on eleven compounds of Cr to Ni, VASP's U, which acts on other orbitals than our DFT code's, gave the d states 1 to 9 points more of the valence edge, in one made the lowest empty state another band's, and moved the d states' centre up by up to 0.4 eV and the anion's p down by up to 0.6 in the five where those were compared, while another choice of orbitals often changes a share by 10 to 60% of itself."}, "notes": ["Our DFT code projects the states on free atoms' orbitals, made orthogonal by Löwdin's method, and our own script averages over energy, so counts and shares are approximate.", "A shell's centre is the mean energy of the middle 80% of its filled states, over all its element's atoms, and its marks are the means around their 10% and 90% points. Its count includes its share of the bonds, so a formally empty shell has one too.", "What a shell has below the lowest energy that is counted, as in the 2s bands of N, O and F, is left out, so its count can be short.", "Energies are from the valence-band top, and states are counted down to −12 eV. A shell may have gaps between its marks, so its centre is a mean and needn't be a level. Weight in a distant band can pull a mark far out, and the centre too.", "The U lowers the filled states of the shell that it acts on and raises the empty ones, so these figures depend on its size.", "The shares of the highest filled and the lowest empty state are means over any states that are degenerate with them. Those within 0.3 eV can differ, since a flatter band nearby can outweigh that state.", "The rest of the states lies in shells that aren't named, such as most elements' outer s, or in no orbital, as between the atoms. Most metals' empty p shells aren't projected on, so their neighbours' counts and shares take in part of that weight.", "The remaining notes are on the crystal's structure and ground state.", "In our tests on five chlorides and bromides, the gap in r²SCAN with a U was up to 1.5 eV too narrow. We have tested no fluoride, whose gap may be several eV too narrow.", "r²SCAN+U+rVV10 can choose the wrong magnetic order, or give one to a crystal that really has none."], "caution": "The crystal's structure or ground state is in some doubt; see the notes after the results.", "structure": {"cell": {"a": 5.223, "b": 8.673, "c": 6.75, "beta": 94.22}, "sites": [["Cr", "2a", 0.1818, 0, 0.0557], ["Cr", "2a", 0.2808, 0.4061, 0.5844], ["F", "2a", 0.1506, 0.1325, 0.2385], ["F", "2a", 0.2005, 0.8312, 0.932], ["F", "2a", 0.0213, 0.5873, 0.1196], ["F", "2a", 0.117, 0.405, 0.8346], ["F", "2a", 0.4357, 0.4069, 0.3699], ["F", "2a", 0.4491, 0.0832, 0.9714], ["F", "2a", 0.3912, 0.8907, 0.2601], ["F", "2a", 0.015, 0.9153, 0.5412], ["F", "2a", 0.2855, 0.2123, 0.615], ["F", "2a", 0.317, 0.5985, 0.628]], "relaxed_in": "r²SCAN+U+rVV10 (U = 1 eV on Cr)", "starting_structure": "a guess, made by putting other elements into another crystal's structure, and relaxing or resizing it with learned potentials"}, "values": {"filled_shells": {"Cr 3d": {"electrons_per_atom": 3.6, "centre_eV": -4.5, "lower_mark_eV": -5.7, "upper_mark_eV": -0.8}, "F 2p": {"electrons_per_atom": 5.4, "centre_eV": -3.15, "lower_mark_eV": -5.3, "upper_mark_eV": -1.6}}, "shares_within_0.3_eV_of_the_valence_band_top_percent": {"F 2p": 49, "Cr 3d": 47, "the rest": 4}, "shares_within_0.3_eV_of_the_conduction_band_bottom_percent": {"Cr 3d": 60, "F 2p": 36, "the rest": 4}, "shares_of_the_highest_filled_state_percent": {"F 2p": 50, "Cr 3d": 46, "the rest": 3}, "shares_of_the_lowest_empty_state_percent": {"Cr 3d": 60, "F 2p": 35, "the rest": 5}}, "ground_state": {"method": "r²SCAN+U+rVV10", "program": "our DFT code", "energy_above_hull_meV_per_atom": 0, "magnetic_order": "antiferromagnetic"}, "notes_on_the_results": {"notes": ["The remaining notes are on the crystal's structure and ground state.", "The crystal's relaxation moved far from the starting structure.", "The electrons with a U may settle in several states, and this is the lowest that a search found in this cell."]}, "run_times": {"this_property": ["Our DFT code, r²SCAN+U+rVV10 single point with density of states (48 atoms, 45 k-points, 385-point k-mesh for the density of states, spin-polarised): 6.1 min on 16 vCPUs (AMD EPYC)."]}}